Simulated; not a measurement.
{"material": "amorphous C₅₇Si₂₂H₂₁ at 2.175 g/cm³", "family": "covalent amorphous films", "design": {"base": "C", "second": "H", "second_percent": 21, "third": "Si", "third_percent": 22, "fourth": null, "fourth_percent": 0, "packing": 84}, "nominal_atomic_percent": {"C": 57.0, "H": 21.0, "Si": 22.0}, "method": "One cell of this glass, which learned potentials quenched from the melt and DFT then relaxed. One cell's values scatter about the glass's. Springs hindered gas molecules from forming while it was hot, and where there is Si they also hinder any O from bonding to C or H. The density is an input. So fast a quench leaves far more dangling bonds than a real film has, and the composition may really crystallise or unmix. VASP then calculated the cells in r²SCAN+rVV10 at one k-point, without spin. A learned potential proposes how the ions follow a strain or a field, and directions in which it slides are pinned. That can leave one cell's modulus a fifth too high. The moduli are Voigt's averages, an upper bound. Neighbours are counted within 0.4 Å of the sum of their covalent radii but not across four-membered rings, and their means are over the atoms other than hydrogen. The mean bond length averages each kind of bond's median, and leaves out bonds to hydrogen. The formation energy is from the elements' crystals and molecules, with no correction. The electrons' responses are plain r²SCAN's. The spectrum is of independent electrons on a finer mesh, with the empty bands raised by HSE06's shift. The index is at 633 nm, from ε∞ in a finite field, with that spectrum's dispersion.", "check_against_measurements": {"summary": "Against measurements on deposited films, at their measured densities, this method's mean error, and its root-mean-square error in a change, were: Young's modulus 15% high and 31% (9 cases, and 4 with no value); index 31% high and 76% (10 cases, and 7 with no value); dielectric constant κ 4% low and 23% (13 cases, and 1 with no value). Over amorphous materials of all sorts, they were 1% high and 2% for 50 bond lengths, and 1% high and 13% for 53 coordination numbers. The index did no better than predicting no change. No formation energy or thermal conductivity was compared.", "properties": {"Young's modulus": {"bar": "missed, with an error in a change of 31%, against a bar of 22% and 143% for predicting no change", "least_change_taken_as_resolved": "37%"}, "dielectric constant κ": {"bar": "missed, with an error in a change of 23%, against a bar of 15% and 40% for predicting no change", "least_change_taken_as_resolved": "27%"}, "mean bond length": {"bar": "missed, with an error in a change of 2.7% among films, against a bar of 2% and 22% for predicting no change", "least_change_taken_as_resolved": "4%"}, "mean coordination number": {"bar": "missed, with an error in a change of 13% (15% among films), against a bar of 10% and 69% for predicting no change", "least_change_taken_as_resolved": "17%"}}, "failed": {"refractive index": "an error in a change of 76%, against a bar of 3.5% and 18% for predicting no change"}}, "atoms_in_the_cell": {"C": 65, "H": 24, "Si": 25}, "density_g_per_cm3": 2.175, "youngs_modulus_gpa": 146.235, "mean_coordination": 3.489, "mean_bond_length_angstrom": 1.755, "formation_energy_ev_per_atom": 0.319, "pressure_gpa": -0.653, "bulk_modulus_gpa": 99.487, "shear_modulus_gpa": 58.26, "hse06_gap_between_levels_at_gamma_ev": 0.893, "failures": ["It gave no response to a field. Its ε∞ was very uneven or far too large, as a level in the gap can make it, and is left out."], "structure_from_the_learned_potential": {"cubic_cell_side_angstrom": 10.479, "positions_angstrom": {"C": [[9.763, 2.758, 6.046], [4.792, 7.998, 8.642], [4.33, 3.4, 9.541], [9.609, 9.117, 8.334], [10.131, 9.625, 7.137], [1.346, 0.341, 5.674], [4.771, 9.369, 5.523], [2.094, 8.13, 5.757], [5.081, 8.124, 4.928], [10.049, 4.533, 7.658], [4.216, 6.987, 5.288], [9.672, 5.094, 8.83], [3.181, 9.847, 2.685], [0.859, 0.924, 0.308], [7.108, 10.467, 5.608], [5.907, 5.859, 0.32], [2.594, 5.974, 8.93], [5.76, 10.258, 6.029], [5.786, 9.264, 1.28], [7.995, 3.255, 9.323], [1.093, 0.665, 8.276], [10.087, 9.68, 9.551], [6.564, 6.424, 3.91], [9.358, 3.325, 7.262], [7.653, 0.923, 10.04], [0.499, 0.28, 9.518], [7.701, 4.209, 2.102], [7.106, 0.317, 8.953], [3.037, 1.996, 7.441], [8.639, 8.075, 8.208], [6.307, 7.872, 4.267], [3.829, 0.768, 7.079], [2.484, 5.634, 6.463], [7.839, 1.172, 6.11], [7.449, 1.774, 7.35], [1.878, 1.824, 8.255], [0.781, 7.902, 5.222], [8.937, 1.875, 3.893], [10.451, 4.4, 2.915], [7.192, 2.374, 10.256], [0.523, 10.313, 4.488], [2.952, 6.966, 5.862], [8.906, 1.827, 5.385], [10.459, 1.012, 1.349], [0.225, 6.516, 5.108], [4.545, 8.485, 1.092], [8.467, 6.825, 1.757], [0.058, 8.98, 4.447], [9.267, 8.544, 3.675], [2.131, 8.076, 1.251], [0.604, 3.332, 5.535], [5.211, 0.655, 7.066], [8.591, 4.57, 9.685], [9.604, 9.198, 0.364], [2.976, 5.249, 7.836], [6.223, 1.227, 8.041], [2.098, 6.588, 0.923], [9.326, 7.385, 2.885], [1.124, 5.944, 1.604], [3.385, 8.776, 1.677], [3.064, 6.035, 10.346], [7.95, 7.408, 9.213], [8.245, 2.792, 7.998], [0.312, 4.685, 1.427], [0.728, 0.004, 7.045]], "H": [[7.325, 9.792, 8.631], [10.147, 6.01, 9.159], [1.79, 8.597, 0.343], [6.512, 8.721, 1.891], [0.725, 3.862, 0.83], [5.573, 8.751, 8.626], [6.243, 9.478, 0.315], [1.365, 8.263, 2.004], [3.85, 8.52, 8.46], [1.887, 1.278, 0.393], [1.876, 6.77, 8.705], [2.513, 0.144, 2.307], [4.861, 0.897, 10.278], [8.463, 7.762, 7.178], [3.642, 1.978, 1.545], [3.381, 2.914, 9.814], [4.953, 7.32, 7.806], [2.938, 4.896, 5.766], [5.619, 10.224, 1.766], [9.646, 9.275, 6.251], [4.1, 10.315, 3.024], [2.68, 9.41, 3.55], [1.567, 2.64, 8.902], [10.363, 9.065, 1.126]], "Si": [[8.774, 0.335, 0.937], [5.181, 5.487, 4.887], [7.648, 0.874, 2.878], [6.856, 5.887, 2.086], [1.208, 3.318, 3.73], [8.178, 5.745, 4.936], [8.479, 7.856, 0.334], [5.634, 3.455, 6.066], [4.373, 4.704, 0.362], [4.437, 3.104, 2.103], [6.799, 5.292, 6.828], [0.151, 1.241, 3.207], [2.073, 2.12, 5.749], [0.229, 6.21, 3.282], [5.501, 2.02, 9.572], [3.033, 9.798, 6.022], [3.605, 3.49, 4.237], [7.075, 5.792, 9.237], [8.792, 3.811, 3.558], [6.752, 2.704, 1.622], [8.977, 4.983, 0.995], [4.632, 7.19, 10.3], [0.705, 5.101, 6.233], [3.989, 3.69, 7.754], [7.546, 9.311, 4.155]]}}, "structure_relaxed_by_dft": {"cubic_cell_side_angstrom": 10.479, "positions_angstrom": {"C": [[9.773, 2.762, 6.038], [4.757, 8.049, 8.631], [4.364, 3.371, 9.526], [9.664, 9.115, 8.359], [10.233, 9.593, 7.164], [1.365, 0.357, 5.633], [4.772, 9.345, 5.541], [2.088, 8.124, 5.803], [5.082, 8.098, 4.954], [10.047, 4.55, 7.653], [4.2, 6.961, 5.281], [9.645, 5.126, 8.811], [3.18, 9.861, 2.669], [0.854, 0.965, 0.319], [7.133, 10.413, 5.667], [5.889, 5.866, 0.284], [2.592, 5.964, 8.913], [5.776, 10.231, 6.058], [5.801, 9.25, 1.298], [8.019, 3.256, 9.322], [1.077, 0.765, 8.272], [10.095, 9.737, 9.569], [6.51, 6.372, 3.869], [9.381, 3.325, 7.266], [7.655, 0.9, 10.021], [0.466, 0.356, 9.518], [7.66, 4.189, 2.072], [7.109, 0.291, 8.942], [3.032, 2.036, 7.394], [8.694, 8.089, 8.236], [6.313, 7.828, 4.298], [3.841, 0.788, 7.093], [2.479, 5.63, 6.466], [7.878, 1.125, 6.147], [7.499, 1.747, 7.368], [1.89, 1.87, 8.312], [0.804, 7.905, 5.209], [8.909, 1.879, 3.897], [10.389, 4.404, 2.893], [7.237, 2.367, 10.242], [0.527, 10.326, 4.471], [2.949, 6.955, 5.88], [8.909, 1.827, 5.395], [10.432, 1.118, 1.338], [0.291, 6.513, 5.054], [4.547, 8.49, 1.081], [8.452, 6.817, 1.772], [0.066, 8.989, 4.437], [9.274, 8.565, 3.666], [2.132, 8.056, 1.283], [0.604, 3.36, 5.518], [5.229, 0.654, 7.066], [8.575, 4.582, 9.667], [9.594, 9.245, 0.397], [3.001, 5.241, 7.828], [6.253, 1.218, 8.02], [2.095, 6.576, 0.921], [9.313, 7.4, 2.893], [1.11, 5.923, 1.58], [3.385, 8.776, 1.675], [3.068, 6.045, 10.335], [7.94, 7.462, 9.245], [8.284, 2.774, 8.006], [0.3, 4.66, 1.391], [0.763, 0.033, 7.044]], "H": [[7.308, 9.758, 8.622], [10.07, 6.078, 9.114], [1.737, 8.587, 0.396], [6.469, 8.713, 1.981], [0.722, 3.81, 0.834], [5.497, 8.848, 8.654], [6.321, 9.41, 0.349], [1.386, 8.227, 2.066], [3.778, 8.522, 8.461], [1.916, 1.2, 0.44], [1.872, 6.767, 8.682], [2.476, 0.128, 2.282], [4.894, 0.854, 10.269], [8.509, 7.779, 7.202], [3.635, 1.968, 1.415], [3.425, 2.858, 9.802], [4.957, 7.41, 7.768], [2.901, 4.894, 5.745], [5.625, 10.237, 1.735], [9.791, 9.166, 6.283], [4.095, 10.364, 2.981], [2.705, 9.428, 3.556], [1.724, 2.596, 9.108], [10.344, 9.15, 1.183]], "Si": [[8.756, 0.359, 0.947], [5.056, 5.41, 4.785], [7.617, 0.85, 2.887], [6.823, 5.876, 2.054], [1.159, 3.352, 3.703], [8.023, 5.656, 4.931], [8.505, 7.874, 0.363], [5.697, 3.488, 6.067], [4.369, 4.692, 0.331], [4.419, 3.077, 2.023], [6.748, 5.24, 6.924], [0.139, 1.27, 3.209], [2.085, 2.149, 5.74], [0.209, 6.204, 3.255], [5.519, 1.987, 9.556], [3.05, 9.793, 6.024], [3.475, 3.522, 4.082], [7.071, 5.866, 9.252], [8.739, 3.797, 3.54], [6.753, 2.667, 1.602], [8.966, 4.977, 0.992], [4.616, 7.206, 10.279], [0.704, 5.114, 6.222], [4.003, 3.672, 7.745], [7.538, 9.293, 4.189]]}}, "run_times": ["melt and quenches on learned NEPs in LAMMPS, and an anneal on PET-MAD-S 1.6, 6 runs (114 to 116 atoms): 4,439 to 6,419 s each on 4 vCPUs (AMD EPYC).", "r²SCAN+rVV10 relaxation in VASP, 4 runs (114 to 116 atoms): 409 to 644 s each on 16 vCPUs (AMD EPYC).", "r²SCAN response to a field in VASP, with no result, 2 runs: 63 to 69 s each on 16 vCPUs (AMD EPYC, Intel Xeon).", "r²SCAN+rVV10 elastic constants in VASP, 4 runs (114 to 116 atoms): 764 to 1,015 s each on 16 vCPUs (AMD EPYC).", "HSE06 levels in VASP, 3 runs (114 to 116 atoms): 66 to 98 s each on 16 vCPUs (AMD EPYC).", "r²SCAN optical spectrum in VASP, 3 runs (114 to 116 atoms): 264 to 473 s each on 16 vCPUs (AMD EPYC).", "r²SCAN response to a field in VASP (114 atoms): 1,080 s on 16 vCPUs (AMD EPYC).", "r²SCAN+rVV10 force constants in VASP (114 atoms): 611 s on 16 vCPUs (AMD EPYC)."]}